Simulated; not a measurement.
{"reaction": "[InF₃(H₂O)₃] + F⁻ ⇌ [InF₄(H₂O)₂]⁻ + H₂O", "what": "Binding of F⁻, to give In(III) with 4 × fluoride, at a net charge of −1", "ligand": {"name": "fluoride", "as_a_neutral_molecule": "HF", "SMILES_without_its_movable_protons,_and_with_its_donors_numbered": "[F-:1]"}, "about": "An equilibrium in water at 25 °C and infinite dilution, of the sort that decides what wet etches, cleans and polishes dissolve and keep in solution. A complex here has one central atom, and is given in its lowest form found, with whatever number of bound waters that has. Ions and ligands are crossed to fill series, so many of these species would really precipitate, polymerise or react further, or form too slowly to be seen, and none of that is considered.", "series": ["Binding of F⁻, to give M(III) with 4 × fluoride, at a net charge of −1", "Binding of L, with a charge of −1, to give In(III) with 4 × L, at a net charge of −1", "Binding of F⁻, to give In(III) with n × fluoride, at a net charge of +3 − n"], "method": {"solvent": "There are two models of the water, both inside a continuum. The fuller one gives each solute 12 explicit outer waters, beyond any that are bound to its centre. The other has no outer waters. The continuum has no hydrogen bonds, and hydrates small or highly charged ions too weakly, so without outer waters a reaction that neutralises charge is often too favourable by many powers of ten.", "structures": "The learned potential OrbMol-v2, with a cheap continuum and corrections from DFT, searched the number of bound waters, the donors, the protons' places, the shape and the conformation. The lowest forms were then relaxed in B3LYP-D4 by PySCF, in C-PCM water with SMD's radii, with def2-SVP on H to F, def2-TZVP on heavier atoms (less the main groups' f functions), and diffuse functions on N, chalcogens and halogens. They were ranked by their free energy in ωB97M-V, the main method, less 8 kJ/mol for each bound water, which is our estimate of its gain from outer waters. The lowest was given outer waters, as were any close second and any likely form with one or two more bound waters, which may last only among outer ones. The lowest of those was then taken, by that method and the potential's vibrations, or by DFT's own where those were in doubt. It's used in every method. The model with no outer waters uses the form from which that cluster was begun, which needn't be its own lowest. Except under its clusters, a species is described below as it is with no outer waters.", "outer_waters": "The learned potential searched about 250 arrangements of the outer waters on that form, and B3LYP-D4 relaxed the whole of the likeliest cluster in which the solute keeps its protons and ligands. Its vibrations are from one-sided differences of DFT's forces, less the potential's estimate of their anharmonic error. A solute X has the chemical potential of X(H₂O)₁₂, less that of (H₂O)₁₂ at a twelfth of the liquid's concentration. One minimum so stands for the liquid's many arrangements. Bound waters may come off as it relaxes, which leaves more than 12 outer ones, and those further ones are subtracted at water's own chemical potential. The solute's conformation isn't searched again among the waters, so it may keep an inner hydrogen bond that they would really open. A free ligand, or an ion with only water's ligands, usually has the mean of two or three independent searches. Any CCSD(T) value with outer waters is ωB97M-V's, plus what CCSD(T) changes in the reaction without them, in which each proton is for this counted as H₃O⁺ less H₂O. There is none if a species has another form among the waters.", "free_energies": "All methods share the terms for nuclear motion: a rigid rotor with B3LYP-D4's unscaled harmonic vibrations, from differences of its forces, with Grimme's free-rotor entropy for modes under about 100 cm⁻¹. Small imaginary wavenumbers, which waters' nearly free turns often give, count as real. The terms include the spin's multiplicity and the symmetry number, which for a complex and its clusters is that of its donors on the nearest ideal polyhedron, halved if it's chiral and its ligand isn't. A linear complex has the whole molecule's, if that is larger. Other forms, conformers and orbital degeneracy aren't counted. Solutes are at 1 mol/L, and water is the pure liquid.", "energies": "Final energies are single points by PySCF, in the def2-TZVPD basis with density fitting, in SMD's continuum of water at 25 °C, with SMD18's radii for Br and I and at least 2 Å for each metal. Elements past Kr have def2's scalar-relativistic core potentials, and there is no other relativity, no spin–orbit coupling and no counterpoise correction. The second continuum is C-PCM, with 1.2 times the van der Waals radii (1.32 Å for H, and at least 2.4 Å for metals) and no surface tensions. The values in a vacuum are on the same structures. There most ions with two or more negative charges don't bind their last electrons, which only the basis holds in. CCSD(T) is a composite estimate of its basis limit in a vacuum, with ωB97M-V's solvation energy added: Hartree–Fock in quadruple zeta, MP2's correlation extrapolated from triple and quadruple zeta (both by PySCF), and Psi4's DLPNO-CCSD(T) less its local MP2 in triple zeta, with its normal cut-offs, but for a tight one on pairs and looser ones on triples. The bases are jun-cc-pV(n+d)Z for H, B to F and Al to Cl, cc-pwCVnZ for the d block, and aug-cc-pwCVnZ less its highest diffuse shell for the heavier p block, with core potentials from Cu on. The d block's outer cores and the heavier p block's d shells are correlated, and other cores are frozen. On 14 small reactions of ours, the local approximation was 0.014 eV (0.6% of their mean size) from canonical CCSD(T) on average, and at most 0.04 eV (3%), and bound every complex a little too weakly.", "water": "With outer waters, a water molecule's chemical potential is the step from (H₂O)₁₂ to (H₂O)₁₃, by the means of about 16 searches of each. Without them, it's that of one molecule in the continuum, at 55.34 mol/L.", "properties": "Charges, spins and Wiberg's bond orders are of ωB97M-V's orbitals in SMD, in intrinsic atomic orbitals that are built on the free atoms' Hartree–Fock orbitals. The frontier levels are that calculation's too, where the lowest empty one is often a diffuse state, and the dipole is about the centre of mass.", "tests": "Of 464 species that were searched again with twice the starts, 13 came out over 14 kJ/mol lower with outer waters, which is 2.5 powers of ten in a constant, and 13 as much higher. The largest fall was 25 kJ/mol. Of 925 searches of outer waters on ions that had several, 1 ended over 25 kJ/mol above their middle one, or the lower of two. Such a stray is left out, but wouldn't be noticed in a complex with a ligand, which nearly always has only one. In 189 reactions with no outer waters, ωB97M-V/def2-QZVPPD was 2.9 kJ/mol from the main method on average (4.2% of their free energies' mean size). In 189 reactions with no outer waters, ωB97M-V by Psi4 was 0.9 kJ/mol from the main method on average (1.3% of their free energies' mean size).", "runs": "The runs below include those on rival forms, whose warnings needn't apply to the forms that are used."}, "results": [{"model": "with 12 outer waters", "equation": "[InF₃(H₂O)₃] + F⁻ ⇌ [InF₄(H₂O)₂]⁻ + H₂O", "known_error": "Against 553 binding constants that were measured, or follow from measured constants, ωB97M-V's values with 12 outer waters were 2.5 powers of ten off on average (50% of their mean size), with a mean error of +1.8. The other methods' average misses were: PBE0-D3(BJ) 3.3, r²SCAN-D4 2.9, CCSD(T) 2.5 (on 131). Between like-charged cases that differ only in the ion or the ligand, the 2741 changes were off by 67% of their measured mean size, and 92% of the 1754 of a power of ten or more had the right sign. Within one oxidation state, the 2708 changes were off by 67% of their measured mean size, and 92% of the 1736 of a power of ten or more had the right sign. The check of ωB97M-V, whose marks were 2 powers of ten, 50% and 85%, was missed. For the 270 with a ligand that we class, like this one, as binding by one donor, the mean error was +0.3, with a standard deviation of 1.9. For the 16 with this case's charges, the mean error was −0.1, with a standard deviation of 2.0. For the 17 with this ion, the mean error was +0.4, with a standard deviation of 2.4. For the 44 with this ligand, the mean error was +0.1, with a standard deviation of 1.5.", "scatter": "Independent searches of one solute's outer waters scatter by about 6 kJ/mol, which here is a standard deviation of about 1.5 in the value.", "log₁₀ K of binding": {"ωB97M-V": -1.4, "PBE0-D3(BJ)": -1.8, "r²SCAN-D4": -2.2}, "agreement": "The 3 methods agree in sign, and span 0.8, or 57% of ωB97M-V's value. They share the structures and the model of the water, whose errors aren't in that spread."}, {"model": "with no outer waters", "equation": "[InF₃(H₂O)₄] + F⁻ ⇌ [InF₄(H₂O)₂]⁻ + 2 H₂O", "known_error": "Against 553 binding constants that were measured, or follow from measured constants, ωB97M-V's values with no outer waters were 9.3 powers of ten off on average (185% of their mean size), with a mean error of +9.3. The other methods' average misses were: PBE0-D3(BJ) 10.0, r²SCAN-D4 10.1, LC-ωPBE-D3(BJ) 10.4, CCSD(T) 9.1 (on 188). Between like-charged cases that differ only in the ion or the ligand, the 2741 changes were off by 121% of their measured mean size, and 93% of the 1754 of a power of ten or more had the right sign. Within one oxidation state, the 2708 changes were off by 120% of their measured mean size, and 93% of the 1736 of a power of ten or more had the right sign. The check of ωB97M-V, whose marks were 2 powers of ten, 50% and 85%, was missed. For the 270 with a ligand that we class, like this one, as binding by one donor, the mean error was +6.9, with a standard deviation of 5.1. For the 16 with this case's charges, the mean error was +8.7, with a standard deviation of 4.2. For the 17 with this ion, the mean error was +11.2, with a standard deviation of 5.1. For the 44 with this ligand, the mean error was +14.4, with a standard deviation of 3.7.", "log₁₀ K of binding": {"ωB97M-V": 17.3, "PBE0-D3(BJ)": 18.2, "r²SCAN-D4": 17.6, "LC-ωPBE-D3(BJ)": 18.3, "CCSD(T)": 19.3}, "agreement": "The 5 methods agree in sign, and span 2.0, or 12% of ωB97M-V's value. They share the structures and the model of the water, whose errors aren't in that spread.", "in_another_continuum": {"ωB97M-V in C-PCM": 17.9}}], "free_energy's_parts_kJ_per_mol": {"ωB97M-V energy in a vacuum": -154.5, "ωB97M-V SMD solvation": 89.2, "B3LYP-D4 nuclear motion, with spin and symmetry": -33.7, "total with no outer waters": -99.0, "ωB97M-V change to the model with outer waters": 106.8, "total with 12 outer waters": 7.8}, "species": [{"species": "[InF₃(H₂O)₄]", "spin": "singlet", "coordination_number": 7, "shape": "pentagonal bipyramidal", "opposite_each_other": ["F and F"], "bonds_to_the_centre": [{"donor": "F", "B3LYP-D4_lengths_Å": [2.045, 2.046, 2.112], "ωB97M-V_bond_orders": [0.45, 0.45, 0.38]}, {"donor": "H₂O", "B3LYP-D4_lengths_Å": [2.357, 2.366, 2.372, 2.393], "ωB97M-V_bond_orders": [0.23, 0.22, 0.22, 0.21]}], "ωB97M-V_charges_e": {"In": 1.66, "F, on average": -0.73, "H₂O, on average": 0.13}, "most_positive_proton": {"on": "O", "ωB97M-V_charge_e": 0.43, "B3LYP-D4_bond_length_Å": 0.971}, "ωB97M-V_levels_eV": {"highest filled": -11.771, "lowest empty": 0.195}, "ωB97M-V_dipole_D": 7.77, "ωB97M-V_SMD_solvation_energy_kJ_per_mol": -189.1, "CCSD_T1_diagnostic": 0.0136, "B3LYP-D4_zero_point_energy_kJ_per_mol": 267.7, "symmetry_number": 2, "searched": {"relaxations by the learned potential": 352, "constitutions ranked by DFT": 14, "forms that DFT began to relax": 11}, "other_forms": [{"form": "[InF₃(H₂O)₃]", "spin": "singlet", "shape": "octahedral", "donors": {"F": 3, "H₂O": 3}, "free_energy_above_it_with_no_outer_waters_kJ_per_mol": {"ωB97M-V": -19.2, "PBE0-D3(BJ)": -25.1, "r²SCAN-D4": -15.8, "LC-ωPBE-D3(BJ)": -27.9}}, {"form": "[InF₃(H₂O)₂]", "spin": "singlet", "shape": "trigonal bipyramidal", "donors": {"F": 3, "H₂O": 2}, "free_energy_above_it_with_no_outer_waters_kJ_per_mol": {"ωB97M-V": 1.8, "PBE0-D3(BJ)": -9.1, "r²SCAN-D4": 9.3, "LC-ωPBE-D3(BJ)": -12.0}}], "its_clusters_with_outer_waters": [{"its_form_in_this_cluster": {"form": "[InF₃(H₂O)₃]", "spin": "singlet", "shape": "octahedral", "donors": {"F": 3, "H₂O": 3}}, "hydrogen_bonds_given_to_the_outer_waters": 6, "hydrogen_bonds_taken_from_them": 6, "ωB97M-V_charge_on_them_e": 0.19, "B3LYP-D4_bonds_to_the_centre_Å": {"F": [2.109, 2.116, 2.117], "H₂O": [2.188, 2.19, 2.207]}, "ωB97M-V_chemical_potential_less_that_with_no_outer_waters_kJ_per_mol": -70.9}]}, {"species": "F⁻", "spin": "singlet", "ωB97M-V_most_negative_donor's_charge_e": -1.0, "ωB97M-V_levels_eV": {"highest filled": -10.196, "lowest empty": 3.901}, "ωB97M-V_dipole_D": 0.0, "ωB97M-V_SMD_solvation_energy_kJ_per_mol": -358.7, "CCSD_T1_diagnostic": 0.0207, "B3LYP-D4_zero_point_energy_kJ_per_mol": 0.0, "symmetry_number": 1, "its_clusters_with_outer_waters": [{"hydrogen_bonds_given_to_the_outer_waters": 0, "hydrogen_bonds_taken_from_them": 5, "ωB97M-V_charge_on_them_e": -0.36, "ωB97M-V_chemical_potential_less_that_with_no_outer_waters_kJ_per_mol": -73.5}, {"hydrogen_bonds_given_to_the_outer_waters": 0, "hydrogen_bonds_taken_from_them": 4, "ωB97M-V_charge_on_them_e": -0.35, "ωB97M-V_chemical_potential_less_that_with_no_outer_waters_kJ_per_mol": -68.4}, {"hydrogen_bonds_given_to_the_outer_waters": 0, "hydrogen_bonds_taken_from_them": 4, "ωB97M-V_charge_on_them_e": -0.33, "ωB97M-V_chemical_potential_less_that_with_no_outer_waters_kJ_per_mol": -70.5}]}, {"species": "[InF₄(H₂O)₂]⁻", "spin": "singlet", "coordination_number": 6, "shape": "octahedral", "opposite_each_other": ["F and F", "F and H₂O", "F and H₂O"], "bonds_to_the_centre": [{"donor": "F", "B3LYP-D4_lengths_Å": [2.068, 2.069, 2.073, 2.074], "ωB97M-V_bond_orders": [0.41, 0.41, 0.42, 0.42]}, {"donor": "H₂O", "B3LYP-D4_lengths_Å": [2.323, 2.324], "ωB97M-V_bond_orders": [0.23, 0.23]}], "ωB97M-V_charges_e": {"In": 1.67, "F, on average": -0.74, "H₂O, on average": 0.14}, "most_positive_proton": {"on": "O", "ωB97M-V_charge_e": 0.433, "B3LYP-D4_bond_length_Å": 0.972}, "ωB97M-V_levels_eV": {"highest filled": -11.618, "lowest empty": 0.287}, "ωB97M-V_dipole_D": 15.51, "ωB97M-V_SMD_solvation_energy_kJ_per_mol": -397.0, "CCSD_T1_diagnostic": 0.0147, "B3LYP-D4_zero_point_energy_kJ_per_mol": 142.2, "symmetry_number": 2, "searched": {"relaxations by the learned potential": 352, "constitutions ranked by DFT": 12, "forms that DFT began to relax": 12}, "other_forms": [{"form": "[InF₄(H₂O)]⁻", "spin": "singlet", "shape": "trigonal bipyramidal", "donors": {"F": 4, "H₂O": 1}, "free_energy_above_it_with_no_outer_waters_kJ_per_mol": {"ωB97M-V": 10.4, "PBE0-D3(BJ)": 4.6, "r²SCAN-D4": 13.9, "LC-ωPBE-D3(BJ)": 4.9}}], "B3LYP-D4_harmonic_wavenumbers_cm⁻¹": "72 76 84 92 96 112 133 143 146 150 154 247 272 406 416 432 446 464 466 542 566 1568 1575 3740 3743 3815 3816", "B3LYP-D4_atoms_Å": "In 0.000 0.000 0.000; F 0.438 1.586 1.262; F -1.351 -0.954 1.250; F -1.431 1.018 -1.092; F 1.616 -1.160 0.568; O 1.491 0.903 -1.537; O -0.337 -1.683 -1.565; H -0.529 -1.347 -2.457; H 2.222 0.303 -1.763; H 1.080 1.140 -2.386; H 0.441 -2.256 -1.669", "forms_compared_with_outer_waters": {"about": "Each is from its own search, and as DFT left it. Their free energies are by ωB97M-V and the learned potential's vibrations, and are unsure by about 10 kJ/mol. ", "forms": [{"form": "[InF₄(H₂O)₂]⁻", "spin": "singlet", "shape": "octahedral", "donors": {"F": 4, "H₂O": 2}, "free_energy_kJ_per_mol": 0}, {"form": "[InF₄(H₂O)₃]⁻", "spin": "singlet", "shape": "pentagonal bipyramidal", "donors": {"F": 4, "H₂O": 3}, "free_energy_kJ_per_mol": 50}]}, "its_clusters_with_outer_waters": [{"hydrogen_bonds_given_to_the_outer_waters": 4, "hydrogen_bonds_taken_from_them": 7, "ωB97M-V_charge_on_them_e": -0.06, "B3LYP-D4_bonds_to_the_centre_Å": {"F": [2.081, 2.104, 2.117, 2.12], "H₂O": [2.221, 2.223]}, "ωB97M-V_chemical_potential_less_that_with_no_outer_waters_kJ_per_mol": -53.0}], "the_first_cluster's_B3LYP-D4_atoms_Å": "In 0.000 0.000 0.000; F 0.571 1.618 1.176; F -1.083 -0.912 1.556; F -1.746 1.033 -0.602; F 1.687 -1.129 0.614; O 1.226 0.794 -1.673; O -0.618 -1.624 -1.386; H -0.796 -1.305 -2.311; H 1.774 0.071 -2.093; H 0.709 1.207 -2.415; H 0.116 -2.293 -1.438; O -0.238 1.863 -3.684; H -0.778 2.516 -3.168; H 0.230 2.365 -4.368; O 0.537 4.018 -0.047; H 0.567 3.149 0.415; H -0.192 3.916 -0.691; O -0.121 -5.134 0.095; H -0.548 -5.711 -0.556; H -0.840 -4.528 0.416; O -3.519 -0.280 -2.130; H -2.915 -0.516 -2.863; H -2.932 0.227 -1.523; O 2.783 -1.167 -2.651; H 2.313 -1.987 -2.412; H 3.435 -1.057 -1.918; O -1.280 -0.664 -3.812; H -0.901 0.243 -3.903; H -1.043 -1.144 -4.619; O -3.791 -0.573 1.729; H -4.043 -1.194 1.016; H -2.811 -0.612 1.716; O -1.568 3.321 -1.856; H -1.741 2.492 -1.340; H -2.428 3.753 -1.971; O -1.990 -3.419 1.061; H -1.581 -2.552 1.280; H -2.728 -3.176 0.461; O -4.090 -2.362 -0.481; H -3.904 -1.662 -1.162; H -4.924 -2.778 -0.746; O 1.495 -3.264 -1.072; H 0.985 -4.010 -0.666; H 1.700 -2.653 -0.331; O 4.145 -0.685 -0.300; H 3.271 -0.835 0.134; H 4.729 -1.370 0.060"}], "run_times": ["a search by a learned potential (OrbMol-v2, with a cheap continuum), with single points by B3LYP-D4 in C-PCM water in PySCF, 3 runs (3 to 13 atoms): 18 to 132 s each on 8 vCPUs (AMD EPYC).", "relaxation of the likeliest forms by B3LYP-D4 in C-PCM water, in PySCF, 4 runs (11 to 16 atoms): 264 to 486 s each on 8 vCPUs (AMD EPYC, Intel Xeon).", "a search by a learned potential (OrbMol-v2, with a cheap continuum), with single points and forces by B3LYP-D4 in C-PCM water in PySCF, 2 runs (14 to 16 atoms): 119 to 225 s each on 8 vCPUs (AMD EPYC).", "relaxation of the likeliest forms by B3LYP-D4 in C-PCM water, in PySCF (3 atoms): 17 s on 4 vCPUs (AMD EPYC).", "vibrations by B3LYP-D4 in C-PCM water, in PySCF, 4 runs (3 to 11 atoms): 5 to 287 s each on 4 vCPUs (AMD EPYC).", "def2-TZVPD single points in PySCF, in four functionals in SMD water, and in ωB97M-V also in C-PCM and a vacuum, 12 runs (1 to 16 atoms): 8 to 354 s each on 4 vCPUs (AMD EPYC, Intel Xeon).", "vibrations by B3LYP-D4 in C-PCM water, in PySCF, 2 runs (13 to 16 atoms): 118 to 217 s each on 16 vCPUs (AMD EPYC, Intel Xeon).", "a search of outer waters by a learned potential (OrbMol-v2, with a cheap continuum), 7 runs (37 to 52 atoms): 409 to 1,012 s each on 32 vCPUs (AMD EPYC, Intel Xeon).", "relaxation with outer waters by B3LYP-D4 in C-PCM water, in PySCF, 7 runs (37 to 52 atoms): 219 to 1,904 s each on 16 vCPUs (AMD EPYC).", "def2-TZVPD single points in PySCF, in three functionals in SMD water, 4 runs (47 to 52 atoms): 859 to 1,039 s each on 16 vCPUs (AMD EPYC, Intel Xeon).", "vibrations with outer waters by B3LYP-D4 in C-PCM water, in PySCF, 7 runs (37 to 52 atoms): 590 to 1,868 s each on 32 vCPUs (AMD EPYC).", "single point by B3LYP-D4 in C-PCM water, in PySCF (1 atoms): 10 s on 4 vCPUs (AMD EPYC).", "def2-TZVPD single points in PySCF, in three functionals in SMD water, 3 runs (37 atoms): 510 to 528 s each on 8 vCPUs (AMD EPYC).", "a search for forms with more bound waters by a learned potential (OrbMol-v2, with a cheap continuum), with single points by B3LYP-D4 in C-PCM water in PySCF (14 atoms): 29 s on 8 vCPUs (AMD EPYC)."]}